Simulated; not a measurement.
{"material": "amorphous As₅₀Ga₁₇Se₃₃", "nominal_atomic_percent": {"As": 50.0, "Ga": 17.0, "Se": 33.0}, "how_its_cells_were_made": "A learned potential (a NEP) cooled 6 melts of about 100 atoms (starting temperature 1200 K) at 0.7 K/ps, under 0.3 GPa, and another, PET-MAD, annealed them. VASP, in r²SCAN+rVV10 without spin, then relaxed each glass's atoms and volume at 0 K. The melts were cooled under a load, which was chosen to bring six trial glasses near their measured densities. So fast a quench leaves more disorder than a real glass has, and the composition may really crystallise or unmix.", "cells": 6, "density": {"method": "The volume that VASP's r²SCAN+rVV10 gave after the learned potential's quench.", "known_error": "It was about 4% under the measured density in 32 chalcogenide glasses and films.", "g_per_cm3": 4.76}, "thermal_conductivity": {"method": "Calculated by the harmonic theory of Allen and Feldman, in r²SCAN+rVV10 without spin, by our plane-wave PAW DFT code. That relaxed each cell's atoms again at its volume, to 0.003 eV/Å, and found its force constants by perturbation theory, at 420 eV and Γ. They were interpolated to 4×4×4 wavevectors, with the long-ranged forces of the Born charges. Those forces are left out in cell 5, where the filled and empty levels at that k-point, which may be a defect's, lie within 0.5 eV, and the levels there are smeared by 0.05 eV. A mode's diffusivity sums its couplings to the others by the heat flux, and we gave that sum's delta function a Gaussian's standard deviation of 0.46 to 0.51 meV, which is four spacings of the lower half of the modes. The modes have Bose–Einstein statistics, and the structure is frozen at every temperature. Anharmonicity, the long free paths of sound waves, any electrons' heat and a film's interfaces are left out.", "known_error": "It usually reads low, and it failed its check on changes. For about 35 chalcogenide glasses and films at room temperature, it gave a median of about 0.75 of the measured value, and 0.6 to 1.15 for eight in ten. Most bulk selenides read about 0.7, as did Ge₂Sb₂Te₅, the best-measured film, while one laboratory's films and two Te-rich glasses mostly read high. It followed the changes among bulk Ge–Ga–Se glasses, but among like tellurides it did worse than assuming none. Other temperatures are unchecked, and many such glasses soften or crystallise below 600 K.", "numerical_tests": "In tests on about ten chalcogenide cells, another k-point moved the value at 300 K by up to 4%, and the recommended 500 eV by about 1% at most. Leaving out the Born charges' forces lowered it by 2 to 6%. VASP's force constants, with our own sum, gave 7% more in one cell. Twice the atoms moved GeSe₂'s by −1 ± 3%.", "cautions": ["Some of these results are doubtful; see the notes after them."], "at_300_k_w_per_m_k": 0.185, "its_standard_error_over_the_cells": 0.004, "by_cell_at_300_k_w_per_m_k": {"1": 0.192, "2": 0.193, "3": 0.169, "4": 0.184, "5": 0.184, "6": 0.189}, "thermal_diffusivity_at_300_k_mm2_per_s": 0.124, "by_temperature_w_per_m_k": {"100 K": 0.162, "150 K": 0.175, "200 K": 0.181, "250 K": 0.184, "300 K": 0.185, "400 K": 0.187, "500 K": 0.188, "600 K": 0.188}, "notes_on_the_results": {"cautions": ["In cell 6, some interpolated modes away from Γ are imaginary, and are left out."]}}, "minimum_thermal_conductivity": {"method": "Cahill and Pohl's formula, for comparison, with the speeds of sound from Voigt's averages of VASP's r²SCAN+rVV10 elastic constants. For those a learned potential proposed how the ions follow a strain.", "known_error": "It reads high. For about 35 chalcogenides, the value at 300 K was a median 1.3 times the measured one, and 1.1 to 2.1 for eight in ten. Such cells' Young's moduli average about 14% under the measured ones, so the speeds are probably a little low.", "longitudinal_and_transverse_speeds_km_per_s": [2.87, 1.61], "at_300_k_w_per_m_k": 0.37, "at_high_temperature_w_per_m_k": 0.38}, "thermodynamics": {"method": "Our harmonic sums over the same r²SCAN+rVV10 modes of our DFT code, at constant volume.", "known_error": "They weren't checked against measurements. They leave out anharmonicity, expansion, the glass transition and the configurational entropy.", "heat_capacity_j_per_g_k": {"100 K": 0.221, "150 K": 0.27, "200 K": 0.294, "250 K": 0.306, "300 K": 0.313, "400 K": 0.321, "500 K": 0.324, "600 K": 0.326}, "vibrational_entropy_at_300_k_j_per_k_and_mole_of_atoms": 38.2, "zero_point_energy_mev_per_atom": 28.3}, "vibrations": {"method": "Our sums over the same harmonic r²SCAN+rVV10 modes and Allen–Feldman diffusivities of our DFT code, with the cells pooled. A participation ratio is 1 where all atoms share a mode's energy equally.", "known_error": "They weren't checked against measurements. In four cells of various glasses, VASP's wavenumbers agreed within about 5 cm⁻¹ (root mean square). So small a cell describes the lowest band poorly, and overstates a localised mode's participation ratio.", "columns": ["per cent of the modes", "their mean diffusivity in mm²/s", "per cent of the conductivity at 300 K", "their mean participation ratio at Γ", "per cent of the infrared intensity at Γ, by the Born charges of cells 1, 2, 3, 4 and 6"], "by_wavenumber_per_cm": {"0 to 20": [1.0, 0.845, 6.9, 0.3, 0.5], "20 to 40": [5.7, 0.377, 18.4, 0.47, 1.1], "40 to 60": [8.8, 0.265, 19.8, 0.49, 2.1], "60 to 80": [10.1, 0.203, 17.3, 0.48, 2.8], "80 to 100": [9.6, 0.158, 12.7, 0.47, 3.9], "100 to 120": [8.2, 0.123, 8.4, 0.44, 3.7], "120 to 140": [5.5, 0.067, 3.0, 0.32, 3.1], "140 to 160": [3.6, 0.032, 0.9, 0.18, 4.3], "160 to 180": [4.3, 0.03, 1.0, 0.15, 5.5], "180 to 200": [5.4, 0.032, 1.4, 0.18, 8.9], "200 to 220": [8.1, 0.036, 2.3, 0.23, 14.6], "220 to 240": [11.3, 0.04, 3.4, 0.27, 17.4], "240 to 260": [10.2, 0.04, 3.1, 0.25, 15.0], "260 to 280": [5.9, 0.028, 1.2, 0.14, 10.8], "280 to 300": [1.8, 0.015, 0.2, 0.06, 4.7], "300 to 320": [0.5, 0.005, 0.0, 0.04, 1.6]}}, "dielectric_response": {"method": "Perturbation theory in r²SCAN+rVV10 by our DFT code, on one shifted k-point, with the ions' part from the harmonic modes at Γ. One soft mode can dominate that part in a cell, so these are medians over cells 1, 2, 3, 4 and 6.", "known_error": "These weren't checked against measurements, and defect levels in a quenched cell's gap can inflate them. In 99 chalcogenide cells the electronic constant was a median 6% above that of a method in VASP, and the static one 9%. In cells 1, 2, 3, 4 and 6, the program warned that the k-points may be too few for this response.", "electronic_dielectric_constant": 10.4, "static_dielectric_constant": 16.3, "mean_born_charges_e": {"As": 0.33, "Ga": 2.59, "Se": -1.81}}, "run_times": ["r²SCAN+rVV10 relaxation, perturbation theory with a field and Allen–Feldman sums in our DFT code, 5 runs (98 to 102 atoms): 3,296 to 4,031 s each on 16 vCPUs (AMD EPYC).", "r²SCAN+rVV10 relaxation, perturbation theory and Allen–Feldman sums in our DFT code (98 atoms): 2,486 s on 16 vCPUs (AMD EPYC)."]}